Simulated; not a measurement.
{"formula": "Rb4Ga2S5", "space_group": "P-1", "property": "refractive index and optical absorption", "method": {"name": "r²SCAN+rVV10 by independent particles, moved to HSE06's gap, without excitons, local fields, phonons or spin–orbit coupling", "program": "dft", "known_error": "In our tests on 54 crystals with direct gaps over 1.2 eV, it missed the refractive index measured below the gap by 3% on average, while Abbe numbers were about a quarter too high, and absorption near the edge was often only half the measured."}, "notes": ["The onsets share the error of HSE06's gap. In our tests on 150 semiconductors to which it gave 1 to 4 eV, HSE06 missed the measured gap by 0.3 eV on average, and was up to about 1 eV too narrow in ionic ones.", "The remaining notes are on the crystal's structure and ground state.", "The gap in r²SCAN+rVV10 is typically 20 to 30% too narrow, by our tests."], "structure": {"cell": {"a": 7.343, "b": 9.133, "c": 10.433, "alpha": 73.46, "beta": 70, "gamma": 84.22}, "sites": [["Rb", "2i", 0.0025, 0.2864, 0.4099], ["Rb", "2i", 0.046, 0.6848, 0.0455], ["Rb", "2i", 0.2762, 0.9688, 0.1571], ["Rb", "2i", 0.3718, 0.3257, 0.5941], ["Ga", "2i", 0.382, 0.9148, 0.6632], ["Ga", "2i", 0.4653, 0.4898, 0.1582], ["S", "2i", 0.2249, 0.017, 0.8385], ["S", "2i", 0.2467, 0.5999, 0.3104], ["S", "2i", 0.2974, 0.0123, 0.4578], ["S", "2i", 0.3279, 0.6513, 0.7289], ["S", "2i", 0.3433, 0.3497, 0.0529]], "relaxed_in": "r²SCAN+rVV10", "starting_structure": "a guess, made by putting other elements into another crystal's structure, and relaxing or resizing it with learned potentials"}, "values": {"refractive_index_at_long_wavelengths": 1.96, "electronic_permittivity": 3.86, "refractive_index_at_589_nm": 2.03, "refractive_index_at_589_nm_by_polarisation": {"at 16° from a": 1.99, "at 27° from b": 2.02, "at 32° from c": 2.07}, "birefringence_at_long_wavelengths": 0.073, "birefringence_at_589_nm": 0.085, "abbe_number": 21, "onset_of_direct_absorption_at_1_per_μm_eV": 4.02, "onset_above_band_gap_eV": 0.24, "onset_of_direct_absorption_at_10_per_μm_eV": 4.47, "direct_absorption_at_589_nm_per_μm": 0, "efficiency_of_an_ideal_solar_cell_0.5_μm_thick_by_direct_absorption_percent": 0.1}, "ground_state": {"method": "r²SCAN+rVV10", "program": "dft", "energy_above_hull_meV_per_atom": 4, "magnetic_order": "none"}, "notes_on_the_results": {"notes": ["Every transition is moved up by 0.62 eV, which makes the least direct gap 3.78 eV, as in HSE06. That is also its band gap.", "The transition across r²SCAN+rVV10's least direct gap, at Γ, is weak: its Kane energy 2|p|²/m is 0.60 eV, as a mean over polarisations. The first transition at that point whose mean Kane energy is 1 eV or more lies 0.20 eV higher.", "Some polarisation reaches 1 per μm at 3.87 eV, and at 4.25 eV all of them do, a spread of 0.38 eV. The first polarisation lies at 56° from a and the last at 27° from c, 68° apart.", "Up to 11 eV, the mean ε₂, smoothed by 0.1 eV, has a peak of 7.5 at 7.4 eV."]}, "run_times": {"this_property": ["HSE06 single point with band energies (22 atoms, 12 k-points, bands at 7 k-points): 46 s on 32 vCPUs (Intel Xeon).", "r²SCAN+rVV10 single point with independent-particle optics (22 atoms, 36 k-points, 204 bands, k·p interpolation between the k-points): 71 s on 16 vCPUs (Intel Xeon).", "r²SCAN+rVV10 single point with independent-particle optics (22 atoms, 36 k-points, 1 k-point for the optics, 47 empty bands): 31 s on 16 vCPUs (Intel Xeon).", "Together these used 52 vCPU-minutes."]}}